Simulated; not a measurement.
{"formula": "HgNiOsO6", "space_group": "P312", "property": "altermagnetism and spin splitting", "method": {"name": "r²SCAN+U (U = 2.4 eV on Ni)", "program": "dft", "known_error": "Its classing of a given order agreed with a second analysis for all 137 antiferromagnets in our tests, so it is as sure as the calculated order and structure."}, "notes": ["These values belong to the calculated collinear order, which may well not be the real one, and another order would have others.", "The values leave out spin–orbit coupling.", "The remaining notes are on the crystal's structure and ground state.", "In our tests on oxides of divalent Mn or Ni, the gap in r²SCAN with a U was mostly too narrow, by up to 1.8 eV.", "With spin–orbit coupling a gap in r²SCAN+U is usually too narrow, so it needn't be nearer the real one than the gap without.", "r²SCAN+U can choose the wrong magnetic order, or give one to a crystal that really has none."], "values": {"is_altermagnet": false, "largest_spin_moment_within_a_sphere_μB": 1.59}, "structure": {"cell": {"a": 5.164, "c": 4.715}, "sites": [["Hg", "1a", 0, 0, 0], ["Ni", "1d", "1/3", "2/3", 0.5], ["Os", "1f", "2/3", "1/3", 0.5], ["O", "6l", 0.3854, 0.0217, 0.721]], "relaxed_in": "r²SCAN+U (U = 2.4 eV on Ni)", "starting_structure": "a calculated one from the Alexandria database"}, "ground_state": {"method": "r²SCAN+U", "program": "dft", "energy_above_hull_meV_per_atom": 113, "magnetic_order": "antiferromagnetic"}, "notes_on_the_results": {"notes": ["In the calculated order, spins are opposed in all of the Ni–Ni pairs at 4.71 Å and in 2/3 at 5.16 Å. The real crystal's pattern can be another.", "It isn't an altermagnet, since a translation takes one spin's atoms to the other's, which makes the two spins' bands the same at every k-point. None of the orders that were searched is one."]}}